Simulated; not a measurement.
{"formula": "Ag2ScInS4", "space_group": "I-4", "property": "lattice thermal conductivity", "of": {"temperature_K": 600}, "method": {"name": "the phonons' Boltzmann equation with three-phonon, four-phonon and isotope scattering, and wave-like tunnelling between branches, on forces from r²SCAN", "program": "The DFT code, phono3py 4.13 and FourPhonon 1.3, with our own scripts for the force constants", "known_error": "In our tests near 300 K, some in PBEsol, crystals that were too anharmonic for this method or had imaginary modes came out at 0.3 to 4 times the measured value."}, "notes": ["The crystal is taken as perfectly ordered, and any mixing of its elements on one kind of site, as in a solid solution, would usually lower the conductivity, and greatly if their masses differ widely.", "An element's sites are numbered in the order in which the structure lists them.", "Wavevectors q are in the reciprocal axes of the conventional cell.", "The remaining notes are on the crystal's structure and ground state.", "r²SCAN puts Cu's and Ag's filled d levels too high, so such a compound's gap is typically 0.6 to 1.1 eV too narrow, and can close."], "caution": "Some of these results are doubtful; see the notes after them.", "structure": {"cell": {"a": 5.837, "c": 11.459}, "sites": [["Ag", "2a", 0, 0, 0], ["Ag", "2c", 0, 0.5, 0.25], ["Sc", "2b", 0, 0, 0.5], ["In", "2d", 0, 0.5, 0.75], ["S", "8g", 0.2352, 0.2489, 0.6241]], "relaxed_in": "r²SCAN", "starting_structure": "a calculated one from the Alexandria database"}, "values": {"conductivity_W_per_m_K": null}, "ground_state": {"method": "r²SCAN", "program": "dft", "energy_above_hull_meV_per_atom": 75, "magnetic_order": "none"}, "notes_on_the_results": {"notes": ["The conductivity isn't settled, since in displacements as large as thermal motion's at 600 K the cubic forces are 33.3% of the harmonic ones, and we trust force constants of the lattice at rest only up to 30%. The fitted force constants give no imaginary phonon.", "Its phonons' widths are on average 13.7% of their frequencies, where we trust this perturbation theory only up to 8%. Without four-phonon scattering, whose calculated rates are unsure once they are so high, the mean width would be 5.9%. The solution itself came to 0.37 W/(m K), as a mean over directions. That and the figures below may be far off, and count as no values. In our tests, crystals that were too anharmonic mostly came out at 0.4 to 0.9 times their measured conductivities, but CuI at 4 times. The force constants were fitted to the forces in 178 randomly displaced supercells, with Born charges found by perturbation theory with r²SCAN.", "By direction, the solution came to 0.37 W/(m K) in the plane of a and b, and 0.37 along c.", "The heat capacity is 1.66 MJ/(m³ K). In displacements as large as classical thermal motion's, the cubic forces are 33% of the harmonic ones. The strongest bonds set that figure, which says little of a loosely held atom. Over all the modes, most of which carry little heat, the phonons' widths are on average 13.7% of their frequencies, and would be 5.9% without four-phonon scattering. Four-phonon collisions make 51% of the scattering of those that carry the heat.", "Half of the heat is carried by phonons below 21 cm⁻¹, and nine tenths below 94, in a spectrum that reaches 391 and whose widest gap runs from 230 to 263. Half is carried by free paths of over 6.4 nm, in modes that hold 0.46% of the heat capacity. Half is carried by phonons that are faster than 1.4 km/s, and half by those that live longer than 4.1 ps. These medians follow whichever modes still carry the heat, so more scattering can raise them.", "By frequency, in steps of 25 cm⁻¹ from zero, the shares of the heat are 60, 18, 6, 8, 1, 1, 0, 0 and 1%, with 5% above 225. By branch, counted from the lowest at each wavevector, the first 6 carry 34, 28, 9, 2, 6 and 3%, and the other 18 together 18%.", "These are the 8 modes with the largest shares of the heat on this mesh of 1,210 wavevectors, each with its number of equivalent wavevectors, its frequency, speed and lifetime, and their joint share: branch 1 at q = (1/11, 0, 0), ×4, 8 cm⁻¹, 1.6 km/s, 42 ps, 7.9%; branch 2 at q = (1/11, 0, 1/5), ×8, 17 cm⁻¹, 1.9 km/s, 10 ps, 4.8%; branch 1 at q = (1/11, 0, 1/5), ×8, 10 cm⁻¹, 1.2 km/s, 23 ps, 4.6%; branch 2 at q = (1/11, 0, 0), ×4, 9 cm⁻¹, 1.7 km/s, 19 ps, 3.9%; branch 2 at q = (1/11, 1/11, 1/5), ×8, 13 cm⁻¹, 1.4 km/s, 15 ps, 3.3%; branch 3 at q = (0, 0, 1/5), ×2, 23 cm⁻¹, 3.7 km/s, 4.8 ps, 2.8%; branch 1 at q = (1/11, 1/11, 1/5), ×8, 12 cm⁻¹, 1.4 km/s, 10 ps, 2.3%; branch 2 at q = (1/11, 1/11, 0), ×4, 16 cm⁻¹, 1.9 km/s, 9.8 ps, 2.2%. The modes nearest Γ also stand for the longer waves that the mesh misses, so their shares, and those of the lowest frequencies, depend on the mesh. The four-phonon rates are sampled at random, so the lifetime and share of a mode that is scattered mostly that way can be far off.", "It would be 76% higher without four-phonon scattering, the same with one isotope of each element, and the same by relaxation times, which treat every collision as resisting the flow. Tunnelling between modes gives 55% of it, or 0.20 W/(m K), which is left out of the shares of the heat above. Our own correction for the longest sound waves, which phono3py's mesh samples poorly, gives 7% of the conductivity. In grains of 100 nm, whose walls scatter every phonon, it is 0.35 W/(m K), or 95% as much. That includes 0.20 W/(m K) of tunnelling, which was calculated again with the walls' scattering added to the modes' widths. Of the heat in those grains, tunnelling aside, half is carried below 23 cm⁻¹ and nine tenths below 98, and the lowest three branches carry 67%. Tunnelling isn't calculated again for the mean values without four-phonon scattering and with one isotope of each element, but is held at 0.20 W/(m K).", "By the fitted force constants, the lowest optical mode at Γ is 32 cm⁻¹, moving the atoms mostly perpendicular to c, with 81% of its kinetic energy on Ag (43% on Ag1 and 38% on Ag2) and 13% on S; and the lowest mode of the waves that double the cell, at q = (1/2, 1/2, 0), is 25 cm⁻¹, with 81% of its kinetic energy on Ag (42% on Ag1 and 39% on Ag2) and 14% on S. Under 40 cm⁻¹ the fit can be off by tens of cm⁻¹, and can hide a weak instability. A mode can be low because its atoms are heavy, so these shares needn't show which atom is held most loosely.", "At 600 K its phonons are strongly damped. Heat then also shifts their frequencies, which is left out, and can change the value by a third or more.", "A separate calculation of its harmonic spectrum, by frozen waves, found no imaginary mode at its own wavevectors."]}, "run_times": {"this_property": ["Drawing of randomly displaced supercells: 2 s on 4 vCPUs (Intel Xeon).", "r²SCAN single point, 96 runs: from 5 s (32 atoms, 12 k-points) to 21 s (40 atoms, 12 k-points) on 16 vCPUs, summing to 16 min.", "r²SCAN single point, 86 runs: from 12 s (24 atoms, 9 k-points) to 47 s (40 atoms, 6 k-points) on 4 vCPUs, summing to 37 min.", "r²SCAN DFPT permittivity and Born charges with their ground state (8 atoms, 75 k-points, further k-points of its own for the field's response): 14 s on 16 vCPUs (Intel Xeon).", "phono3py and FourPhonon, phonon Boltzmann transport with three-phonon scattering and randomly sampled four-phonon processes, after a fit of force constants to given forces (8 atoms, 1,210 three-phonon q-points): 95 s on 16 vCPUs (AMD EPYC).", "Together these used 7.3 vCPU-hours."]}}